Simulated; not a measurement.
{"formula": "WMoSe3S", "space_group": "P-6m2", "property": "refractive index and optical absorption", "method": {"name": "r²SCAN+rVV10 by independent particles, moved to HSE06's gap, without excitons, local fields, phonons or spin–orbit coupling", "program": "dft", "known_error": "In our tests on 54 crystals with direct gaps over 1.2 eV, it missed the refractive index measured below the gap by 3% on average, while Abbe numbers were about a quarter too high, and absorption near the edge was often only half the measured."}, "notes": ["Local fields would lower the index and the absorption most for light polarised perpendicular to its layers. In our tests on four layered semiconductors, that index less the one within the layers was 0.2 to 0.6 too high, so a large birefringence may be half the real one, and a small one many times too small or of the wrong sign. If p, d or f levels of W form a band edge, spin–orbit coupling mixes them, which can brighten a weak or forbidden transition, though not one that parity forbids, and can shrink the spread between polarisations.", "The onsets share the error of HSE06's gap. In our tests on 150 semiconductors to which it gave 1 to 4 eV, HSE06 missed the measured gap by 0.3 eV on average, and was up to about 1 eV too narrow in ionic ones."], "caution": "Some of these results are doubtful; see the notes after them.", "structure": {"cell": {"a": 3.267, "c": 25.942}, "sites": [["W", "1a", 0, 0, 0], ["W", "1b", 0, 0, 0.5], ["Mo", "2h", "1/3", "2/3", 0.2458], ["Se", "2g", 0, 0, 0.1814], ["Se", "2g", 0, 0, 0.3102], ["Se", "2h", "1/3", "2/3", 0.4353], ["S", "2h", "1/3", "2/3", 0.059]], "relaxed_in": "r²SCAN+rVV10", "starting_structure": "a calculated one from the Alexandria database"}, "values": {"refractive_index_at_long_wavelengths": 3.52, "electronic_permittivity": 12.4, "refractive_index_at_589_nm": 4.39, "refractive_index_at_589_nm_by_polarisation": {"across c": 4.86, "along c": 3.31}, "birefringence_at_long_wavelengths": 0.735, "birefringence_at_589_nm": 1.545, "abbe_number": null, "onset_of_direct_absorption_at_1_per_μm_eV": 1.85, "onset_above_band_gap_eV": 0.85, "onset_of_direct_absorption_at_10_per_μm_eV": 2.07, "direct_absorption_at_589_nm_per_μm": 11, "efficiency_of_an_ideal_solar_cell_0.5_μm_thick_by_direct_absorption_percent": 12.4}, "ground_state": {"method": "r²SCAN+rVV10", "program": "dft", "energy_above_hull_meV_per_atom": 11, "magnetic_order": "none"}, "notes_on_the_results": {"notes": ["Every transition is moved up by 0.26 eV, which makes the least direct gap 1.10 eV, as in HSE06. The band gap in HSE06 is 1.00 eV, and without phonons nothing is absorbed between the two.", "The transition across r²SCAN+rVV10's least direct gap, at K, is forbidden or nearly so: its Kane energy 2|p|²/m is under 0.01 eV. The first transition at that point whose mean Kane energy is 1 eV or more lies 0.76 eV higher.", "Direct absorption that is under 1 per μm, but can still matter in a thick piece, begins at the least direct gap of 1.10 eV.", "Some polarisation reaches 1 per μm at 1.84 eV, and at 2.47 eV all of them do, a spread of 0.63 eV. By axis, it is first reached at 1.84 eV across c and 2.47 eV along c.", "Up to 8 eV, the mean ε₂, smoothed, has peaks of 16 at 3.5 eV and 13 at 4.8 eV.", "Light of 589 nm lies above the direct gap, so the index there is the real part of a complex one, which we haven't tested and which can change fast with the wavelength. The mean index rises by 0.2860 from 656 to 486 nm, for an Abbe number of 11.9, which doesn't count, since the crystal absorbs at or near those wavelengths.", "Sunlight (AM1.5G) offers 48.5 mA/cm² above the band gap of 1.00 eV, of which a film 500 nm thick on a mirror, with no reflection at its front, absorbs 19.8 by direct transitions. With only the radiative loss of a perfect absorber with that gap, a film's efficiency would be 12.4%.", "Spin–orbit coupling, which is left out, narrows the least direct gap by 0.30 eV, and may move the onsets by as much. A solar cell's efficiency could be far from this one.", "The remaining notes are on the crystal's structure and ground state.", "The crystal's relaxation began in space group P3m1 with 12 atoms in the primitive cell, and ended within 0.03 Å of the higher symmetry of space group P-6m2.", "At its size, the gap in r²SCAN+rVV10 is typically 20 to 40% too narrow, by our tests, and can be under half the real one."]}, "run_times": {"this_property": ["HSE06 single point with band energies (12 atoms, 128 k-points, bands at 3 k-points): 1.9 min on 16 vCPUs (AMD EPYC).", "HSE06 single point (12 atoms, 128 k-points): 2.3 min on 16 vCPUs (AMD EPYC).", "r²SCAN+rVV10 single point with independent-particle optics, 2 runs (12 atoms, 242 k-points): 75 s (1 k-point for the optics, 38 empty bands) and 22 min (67 empty bands) on 4 vCPUs (AMD EPYC).", "Together these used 2.7 vCPU-hours."]}}